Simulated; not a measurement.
{"title": "On fluorinated bixbyite In₂O₃(111), with 3.4 F per nm², one In atom takes 3 H in exchange for the surface's halide", "sort": "ligand exchange", "process": "A model of a step in thermal atomic layer etching. Materials and reagents are varied systematically, so this pair needn't be a known or workable etch.", "surface": "fluorinated bixbyite In₂O₃(111), with 3.4 F per nm². The reacting atom is one of the top In atoms, chosen for its bonds to F. It starts with 3 O and 3 F as neighbours, of which no F is terminal.", "notation": "Each energy is that of its equation's right side less the left, so it's negative where energy is released. What isn't in square brackets is a gas.", "series": [{"series": "On fluorides and fluorinated surfaces, a metal atom takes 3 H in exchange for the surface's halide", "what_changes": "the surface", "here": "fluorinated bixbyite In₂O₃(111), with 3.4 F per nm²"}, {"series": "On fluorinated bixbyite In₂O₃(111), with 3.4 F per nm², one In atom takes 3 of an anionic ligand in exchange for the surface's halide", "what_changes": "the ligand", "here": "H"}, {"series": "On fluorinated bixbyite In₂O₃(111), with 3.4 F per nm², one In atom takes one H after another", "what_changes": "their number", "here": 3}, {"series": "On fluorides and fluorinated surfaces, a metal atom takes as many H as its valence", "what_changes": "the surface", "here": "fluorinated bixbyite In₂O₃(111), with 3.4 F per nm²"}], "method": {"slab": "The slab was cut from the bulk crystal, with 3 trilayers, of which the lowest is held. Some of the top layer's O were each exchanged for two F, at places that were sought with the learned potential PET-MAD and ranked in r²SCAN+rVV10. Its back has the same ending, which is held too. For this record DFT relaxed all but the 43 held atoms of the slab's 126 (In₄₈O₆₆F₁₂), in a periodic cell of 14.32 by 14.32 Å at 120° (1.78 nm²) that is 27.5 Å high.", "dft": "Plane-wave PAW DFT in our DFT code, with a cutoff of 570 eV (around which the plane waves fade out), a 2×2 mesh of k-points shifted from Γ by 0.5 and 0.5 of a step, Gaussian smearing of 0.02 eV and a dipole correction. Each gas is one molecule in a box, at the same cutoff. Structures were converged on r²SCAN+rVV10's own forces, to 0.03 eV/Å unless a doubt says otherwise, by our optimiser, in which a learned potential only chooses the next point. Each energy is then a single point with a search for lower electronic states, magnetic ones included. The values in HSE06-D3(BJ), rev-vdW-DF2, RPBE and ωB97M-V are such single points on r²SCAN+rVV10's structures, and not those methods' own minima or saddles. RPBE has no dispersion term, so can put a state that dispersion binds, as it does a large adsorbed molecule, far too high.", "search": "Each changed surface was searched with the potential PET-MAD-S 1.6, learned from r²SCAN without spin, with D3(BJ) added, in 432 to 576 relaxations from random starts, short hot dynamics, ligands placed anew and hops of anions. Only forms in which every ligand is whole and bonded to the reacting atom, and no other metal atom has moved by over 1.6 Å, were counted. Those counts include a deeper search, from new starts and with more moves of anions, for the surface with 2 H on its In atom and 2 F fewer, the surface with 3 H on its In atom and 3 F fewer and the surface without its In atom and 3 F. The vacancy was also searched without the limit on moves, which gained 0.1 eV at most. Molecules' shapes and spins were searched with the learned potential OrbMol-v2. DFT relaxed the lowest one or few of each, and its own lowest is given. A lower form may exist."}, "known_errors": ["This sort missed our check against the temperatures at which chlorosilanes and TiCl₄ begin to etch fluoride powders, which tests only an order. Over 17 cases, the energy of an atom's whole removal from one flat face in r²SCAN+rVV10 put 28 of 38 like pairs (74%) in the measured order, where the mark was 75% and chance gives 50%. Those cases rest on seven slabs, and no other ligand or sort of surface was tested.", "A search with twice the effort and another seed led DFT to a form of one of the changed surfaces over 0.1 eV lower in 11 of 46 repeated cases (by up to 1.33 eV). Those repeats were made without any deeper search. On halides, slabs with 1.5 to 2.1 times the atoms changed 12 cases' energies by 0.076 eV on average (2.1% of their mean size), and by at most 0.22. VASP, on the same structures and where it found the same total moments, changed 26 cases' energies by 0.035 eV on average (1.3% of their mean size), and by at most 0.18. A finer k-mesh changed 24 cases' energies by 0.007 eV on average (0.2% of their mean size), and by at most 0.08.", "With two or more ligands on the atom, one search alone can miss a far lower form. ", "Molecules and crystals passed our check of the changes between like cases, against measured or tabulated enthalpies, which include the vibrations that these energies lack. r²SCAN+rVV10's mean errors, with their shares of the enthalpies' mean size, were 0.17 eV (5%) for 19 sublimations of halides, 0.10 eV (9%) for 13 gaseous dimers and adducts, 0.31 eV (33%) for 9 gas reactions that each exchange two to four F for Cl (half of it from InF₃ alone) and 0.33 eV (35%) for 4 reactions that form gaseous acetylacetonates. In the first two groups its values mostly lie above the enthalpies. On r²SCAN+rVV10's structures the four shares were 4, 8, 50 and 52% in HSE06-D3(BJ); 11, 10, 39 and 46% in rev-vdW-DF2; 43, 42, 41 and 53% in RPBE; 4, 5, 35 and 24% in ωB97M-V.", "Energies are electronic ones, extrapolated to no smearing, with no zero-point, thermal or entropy terms and no spin–orbit coupling. They hold for this slab and coverage, and the slab's size wasn't varied for this case.", "These are differences between minima. No barrier was calculated, nor any decomposition of the ligands, and each gas is the one written molecule, though some would condense or form larger ones."], "values": [{"quantity": "energy to take up the last ligand from its acid", "definition": "[the surface with 2 H on its In atom and 2 F fewer] + H₂ → [the surface with 3 H on its In atom and 3 F fewer] + HF", "eV": {"r²SCAN+rVV10": 1.65, "HSE06-D3(BJ)": 1.35, "rev-vdW-DF2": 1.45, "RPBE": 1.26, "ωB97M-V": 1.58}, "agreement": "The 4 methods with dispersion agree on the sign, and span 0.30 eV, or 18% of r²SCAN+rVV10's value. RPBE, without dispersion, has the same sign as r²SCAN+rVV10."}, {"quantity": "energy for the atom to leave with its ligands", "definition": "[the surface with 3 H on its In atom and 3 F fewer] → [the surface without its In atom and 3 F] + InH₃", "eV": {"r²SCAN+rVV10": 2.99, "HSE06-D3(BJ)": 2.84, "rev-vdW-DF2": 2.42, "RPBE": 1.24, "ωB97M-V": 2.85}, "agreement": "The 4 methods with dispersion agree on the sign, and span 0.57 eV, or 19% of r²SCAN+rVV10's value. RPBE, without dispersion, has the same sign as r²SCAN+rVV10."}, {"quantity": "energy for the atom to leave as its plain halide", "definition": "[the starting surface] → [the surface without its In atom and 3 F] + InF₃", "eV": {"r²SCAN+rVV10": 6.65, "HSE06-D3(BJ)": 6.17, "rev-vdW-DF2": 5.54, "RPBE": 3.88, "ωB97M-V": 6.68}, "agreement": "The 4 methods with dispersion agree on the sign, and span 1.14 eV, or 17% of r²SCAN+rVV10's value. RPBE, without dispersion, has the same sign as r²SCAN+rVV10."}, {"quantity": "energy of the whole removal from this site", "definition": "[the starting surface] + 3 H₂ → [the surface without its In atom and 3 F] + InH₃ + 3 HF", "eV": {"r²SCAN+rVV10": 7.97, "HSE06-D3(BJ)": 6.96, "rev-vdW-DF2": 6.8, "RPBE": 5.03, "ωB97M-V": 7.65}, "agreement": "The 4 methods with dispersion agree on the sign, and span 1.17 eV, or 15% of r²SCAN+rVV10's value. RPBE, without dispersion, has the same sign as r²SCAN+rVV10."}, {"quantity": "dimerisation energy of the product", "definition": "2 InH₃ → (InH₃)₂", "eV": {"r²SCAN+rVV10": -1.21, "HSE06-D3(BJ)": -1.11, "rev-vdW-DF2": -1.04, "RPBE": -0.81, "ωB97M-V": -1.03}, "agreement": "The 4 methods with dispersion agree on the sign, and span 0.18 eV, or 15% of r²SCAN+rVV10's value. RPBE, without dispersion, has the same sign as r²SCAN+rVV10."}], "notes": ["In the search for the surface with 2 H on its In atom and 2 F fewer, the learned potential met a form 2.58 eV below its own lowest, in which a ligand broke up or bonded to another atom than a metal's, and which DFT didn't calculate. That form was passed over, so the state may be metastable.", "In the search for the surface with 3 H on its In atom and 3 F fewer, the learned potential met a form 2.73 eV below its own lowest, in which a ligand broke up or bonded to another atom than a metal's, and which DFT didn't calculate. That form was passed over, so the state may be metastable."], "states": {"about": "All of these are r²SCAN+rVV10's, unless a key names another method. An atom's number is its place in the cell, and a bonded neighbour is any atom within about 1.3 times the sum of the covalent radii. A slab's gap and edges are those of the whole thin slab at its k-points, surface states and underside included, so they aren't the material's own. Those points omit Γ, so they can overstate even the slab's gap, and serve only to compare states. Where a molecule has no bound empty level, its LUMO is a state of its box. The dipole is the whole cell's, and is positive where its positive end is on top. Numbers differ from state to state. Positions are those of the reacting atom, its ligands and their bonded neighbours, or of the atoms around a vacancy, with the vacuum along +z.", "each": [{"state": "the starting surface", "formula": "In₄₈O₆₆F₁₂", "bonded_neighbours_Å": {"In102": "O85 2.11, O86 2.11, O84 2.11, F122 2.22, F123 2.22, F121 2.22"}, "bonds_that_tie_it_to_the_surface_Å": {"In102": [2.11, 2.11, 2.11, 2.22, 2.22, 2.22]}, "bader_charges_e": {"In102": 2.03}, "gap_eV": {"r²SCAN+rVV10": 1.99, "HSE06-D3(BJ)": 2.96}, "band_edges_from_the_vacuum_eV": {"r²SCAN+rVV10": {"highest_filled": -7.25, "lowest_empty": -5.26}, "HSE06-D3(BJ)": {"highest_filled": -7.94, "lowest_empty": -4.98}}, "dipole_e_Å": 0.04, "positions_Å": "O84 15.99 0.97 12.30; O85 14.33 -1.93 12.30; O86 12.65 0.96 12.30; In102 14.32 0.00 13.16; F121 14.38 1.89 14.32; F122 12.66 -0.89 14.32; F123 15.92 -0.99 14.32"}, {"state": "the surface with 2 H on its In atom and 2 F fewer", "formula": "In₄₈H₂O₆₆F₁₀", "other_starts_relaxed_by_dft_lie_higher_by_eV": [0.0, 0.0, 0.0], "bonded_neighbours_Å": {"In102": "H126 2.00, H125 2.17, O84 2.12, O86 2.15, O85 2.15, F121 2.27"}, "bonds_that_tie_it_to_the_surface_Å": {"In102": [2.12, 2.15, 2.15, 2.27]}, "ligands'_bonds_to_metal_atoms_Å": ["H: H125–In102 2.17, H125–In109 1.93", "H: H126–In102 2.00, H126–In111 2.10"], "rise_from_its_starting_place_Å": 0.11, "bader_charges_e": {"In102": 1.8, "H125": -0.46, "H126": -0.46, "sum over the ligands": -0.92}, "gap_eV": {"r²SCAN+rVV10": 2.01, "HSE06-D3(BJ)": 2.88}, "dipole_e_Å": 0.13}, {"state": "the surface with 3 H on its In atom and 3 F fewer", "formula": "In₄₈H₃O₆₆F₉", "other_starts_relaxed_by_dft_lie_higher_by_eV": [0.0], "bonded_neighbours_Å": {"In102": "H126 2.12, H124 2.15, H125 2.18, O86 2.14, O84 2.14, O85 2.14"}, "bonds_that_tie_it_to_the_surface_Å": {"In102": [2.14, 2.14, 2.14]}, "ligands'_bonds_to_metal_atoms_Å": ["H: H124–In102 2.15, H124–In109 1.95", "H: H125–In102 2.18, H125–In111 1.93", "H: H126–In102 2.12, H126–In110 1.97"], "rise_from_its_starting_place_Å": 0.12, "bader_charges_e": {"In102": 1.71, "H124": -0.46, "H125": -0.46, "H126": -0.46, "sum over the ligands": -1.38}, "gap_eV": {"r²SCAN+rVV10": 2.03, "HSE06-D3(BJ)": 2.91}, "band_edges_from_the_vacuum_eV": {"r²SCAN+rVV10": {"highest_filled": -7.07, "lowest_empty": -5.03}, "HSE06-D3(BJ)": {"highest_filled": -7.66, "lowest_empty": -4.74}}, "dipole_e_Å": 0.18, "positions_Å": "O84 16.03 0.85 12.30; O85 14.20 -1.90 12.30; O86 12.75 1.05 12.30; In102 14.33 0.00 13.28; In109 16.20 2.86 13.53; In110 15.86 -3.05 13.52; In111 10.91 0.19 13.54; H124 14.85 1.75 14.41; H125 12.52 -0.42 14.42; H126 15.55 -1.32 14.40"}, {"state": "H₂", "formula": "H₂", "bonded_neighbours_Å": {"H1": "H2 0.74"}, "bader_charges_e": {"H1": 0.0, "H2": 0.0}}, {"state": "HF", "formula": "HF", "bonded_neighbours_Å": {"H1": "F2 0.92"}, "bader_charges_e": {"H1": 0.72, "F2": -0.72}}, {"state": "the surface without its In atom and 3 F", "formula": "In₄₇O₆₆F₉", "other_starts_relaxed_by_dft_lie_higher_by_eV": [0.38, 0.4, 0.47], "bonded_neighbours_Å": {"O86": "In110 2.06, In61 2.08, In100 2.13", "O85": "In109 2.06, In59 2.08, In101 2.13", "O84": "In108 2.06, In60 2.08, In99 2.13", "F120": "In110 2.12, In101 2.21", "F121": "In109 2.12, In99 2.21", "In110": "O86 2.06, O92 2.15, O89 2.15, O117 2.16, F120 2.12", "In109": "O85 2.06, O91 2.15, O88 2.15, O119 2.16, F121 2.12", "In108": "O84 2.06, O90 2.15, O87 2.15, O118 2.16, F122 2.12"}, "gap_eV": {"r²SCAN+rVV10": 1.71, "HSE06-D3(BJ)": 2.71}, "dipole_e_Å": 0.43, "positions_Å": "O84 16.06 0.93 12.23; O85 14.26 -1.97 12.23; O86 12.65 1.04 12.23; In108 16.14 2.71 13.27; In109 15.75 -2.93 13.27; In110 11.07 0.22 13.27; F120 12.13 -1.15 14.48; F121 16.41 -1.32 14.48"}, {"state": "InH₃", "formula": "InH₃", "bonded_neighbours_Å": {"In1": "H2 1.72, H4 1.72, H3 1.72"}, "bader_charges_e": {"In1": 1.08, "H2": -0.36, "H3": -0.36, "H4": -0.36}, "homo_lumo_gap_eV": {"r²SCAN+rVV10": 4.96, "HSE06-D3(BJ)": 5.52}, "positions_Å": "In1 8.03 7.74 8.16; H2 8.08 6.93 6.64; H3 6.91 7.23 9.37; H4 9.09 9.07 8.47"}, {"state": "InF₃", "formula": "InF₃", "bonded_neighbours_Å": {"In1": "F4 1.92, F3 1.92, F2 1.92"}, "bader_charges_e": {"In1": 2.05, "F4": -0.68}}, {"state": "(InH₃)₂", "formula": "In₂H₆", "bonded_neighbours_Å": {"In1": "H2 1.70, H4 1.70, H3 1.94, H7 1.94", "In5": "H6 1.70, H8 1.70, H7 1.94, H3 1.94"}, "bader_charges_e": {"In1": 1.1, "In5": 1.1, "H8": -0.32}}]}, "run_times": ["r²SCAN+rVV10 relaxation in our DFT code, with the learned potential PET-MAD choosing the steps, 16 runs (122 to 126 atoms): 87 to 268 s each on 16 vCPUs (AMD EPYC, Intel Xeon).", "r²SCAN+rVV10 single point in our DFT code, with a search for lower electronic states, 16 runs (122 to 126 atoms): 194 to 624 s each on 16 vCPUs (AMD EPYC, Intel Xeon).", "search for low forms with the learned potential PET-MAD and D3(BJ), 9 runs (122 to 126 atoms): 931 to 3,901 s each on 16 vCPUs (AMD EPYC, Intel Xeon).", "search for low forms with the learned potential PET-MAD and D3(BJ) (126 atoms): 1,986 s on 32 vCPUs (AMD EPYC).", "rev-vdW-DF2 single point in our DFT code, with a search for lower electronic states, 5 runs (122 to 126 atoms): 139 to 431 s each on 16 vCPUs (AMD EPYC, Intel Xeon).", "RPBE single point in our DFT code, with a search for lower electronic states, 5 runs (122 to 126 atoms): 143 to 189 s each on 16 vCPUs (AMD EPYC).", "HSE06-D3(BJ) single point in our DFT code, with a search for lower electronic states, 4 runs (122 to 126 atoms): 30 to 31 s each on one H200.", "ωB97M-V single point in our DFT code, with a search for lower electronic states, 4 runs (122 to 126 atoms): 96 to 112 s each on one H200.", "search for a molecule's low forms with the learned potential OrbMol-v2, 5 runs (2 to 7 atoms): 10 to 22 s each on 8 vCPUs (AMD EPYC).", "r²SCAN+rVV10 relaxation of a molecule in our DFT code, with the learned potential OrbMol-v2 choosing the steps, 5 runs (2 to 8 atoms): 10 to 57 s each on 16 vCPUs (AMD EPYC, Intel Xeon).", "r²SCAN+rVV10 single point of a molecule in our DFT code, with a search for lower electronic states, 5 runs (2 to 8 atoms): 28 to 143 s each on 8 vCPUs (AMD EPYC, Intel Xeon).", "rev-vdW-DF2 single point of a molecule in our DFT code, with a search for lower electronic states, 5 runs (2 to 8 atoms): 16 to 23 s each on 8 vCPUs (AMD EPYC).", "RPBE single point of a molecule in our DFT code, with a search for lower electronic states, 5 runs (2 to 8 atoms): 8 to 11 s each on 8 vCPUs (AMD EPYC).", "HSE06-D3(BJ) single point of a molecule in our DFT code, with a search for lower electronic states, 5 runs (2 to 8 atoms): 19 to 52 s each on 8 vCPUs (AMD EPYC).", "ωB97M-V single point of a molecule in our DFT code, with a search for lower electronic states, 4 runs (2 to 4 atoms): 58 to 92 s each on 8 vCPUs (AMD EPYC).", "HSE06-D3(BJ) single point in our DFT code, with a search for lower electronic states (122 atoms): 34 s on one H100.", "ωB97M-V single point in our DFT code, with a search for lower electronic states (122 atoms): 114 s on one H100.", "a run of our DFT code that needed more memory (8 atoms): 75 s on 8 vCPUs (AMD EPYC).", "ωB97M-V single point of a molecule in our DFT code, with a search for lower electronic states (8 atoms): 21 s on one H200."]}